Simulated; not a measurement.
{"material": "amorphous SiO₂/largely crystalline HfO₂ with an oxide layer of 75% B and 25% Ti", "family": "dipole layers between amorphous silica and largely crystalline hafnia", "design": {"dopant": "B", "codopant": "Ti", "share": 25}, "added_cations_1e14_per_cm2": {"B": 5.44, "Ti": 1.81}, "method": "Learned potentials made this structure. NEP89 quenched the two films, and PET-MAD relaxed them, and then, with every mass set to 25 u, melted the middle of the stack at 5000 K, held it at 3200 K for 4.5 ps, cooled it to 1400 K in 9 ps and then to 100 K, and relaxed it. r²SCAN at 500 eV (PAW, Γ point, dipole correction) then relaxed it for up to 12 steps, towards 0.12 eV/Å. Atoms tagged 0 stayed where the potentials put them, and those tagged 2 moved as one body. The undoped stacks' and crystalline oxides' values were calculated beforehand in the DFT code, with the same PAW files. A threshold shift is the vacuum step of a blank, which is the same stack with a layer of HfO₂, less this stack's.", "check_against_measurements": "This method missed its check: for six elements, differences between mean shifts were 0.32 V off, where 0.25 was allowed and predicting no change gives 0.44. That supports a large change's direction, and not its size. The other quantities are unchecked. No measured shift was compared for B. Measured with Ti alone, in other stacks: about +0.25 V for 1 nm of its oxide (Maeng et al., Applied Physics Letters 96, 082905, 2010).", "limits": "There is no silicon channel, gate metal or fixed charge, and the layer was put at the interface by hand. The potentials have no explicit long-range electrostatics. PET-MAD's energies favour large dipoles more than r²SCAN's do, so it probably exaggerates differences between layers. The slab's free faces can set its gap. The melt's height is fixed by an assumed volume for each oxide, which the added thickness mostly repeats.", "note": "This is one small glass. Its step scatters from glass to glass by 0.6 to 1.2 V, depending on the layer, so only the mean of many is a prediction. A state's shares are as the DFT code divides it among the atoms, and another division would give other shares.", "zero_of_the_shifts": "The blank only adds HfO₂ to HfO₂, which should shift nothing, yet its vacuum step lies 0.26 ± 0.05 V from that of the stack with no layer, for an unknown cause. So the zero of these shifts is unsure by about that much, and those from the blank were mostly more negative than the measured ones. This layer's mean shift is negative from the blank and positive from the stack with no layer, so the calculation doesn't show which way it moves a threshold.", "threshold_shift_of_all_cells_V": {"mean": -0.088, "standard_error": 0.072, "cells": 128, "mean_from_the_stack_with_no_layer": 0.177}, "r2SCAN": {"vacuum_step_hafnia_less_silica_eV": -1.708, "slab_gap_eV": 3.078, "highest_filled_state_shares": {"Si": 0.0, "O": 0.95, "Hf": 0.04, "Ti": 0.0, "B": 0.01}, "lowest_empty_state_shares": {"Si": 0.0, "O": 0.21, "Hf": 0.03, "Ti": 0.75, "B": 0.01}, "threshold_shift_V": 0.312, "largest_force_left_eV_per_angstrom": 0.427, "dopants": {"B": {"effective_coordination_number": 2.98, "oxygen_bond_angstrom": 1.373, "share_of_its_oxygens_on_Si": 0.12, "share_of_its_oxygens_on_Hf": 0.65}, "Ti": {"effective_coordination_number": 4.25, "oxygen_bond_angstrom": 1.876, "share_of_its_oxygens_on_Si": 0.0, "share_of_its_oxygens_on_Hf": 0.7}}, "Si_O_Si_bridges": 47, "oxygens_on_one_Si": 2, "O_O_bonds": 0}, "structure_from_the_learned_potentials": {"cell_angstrom": [10.5, 10.5, 29.0], "elements": "Si O O Si O O O O O O O O O O Si O O O O Si O Si O Si O O O Si O O Si O Si Si O O O O O Si O O Si Si Si Si Si O O O O O O Si Si O O O Si Si Si Si O O O O O O Si Si O O O O Hf O O Hf Hf O O Hf O O O O O Hf Hf O O Hf Hf O O Hf O O O O O Hf O O O Hf Hf Hf O O Hf O O O Hf O O O O O O O O Hf O Hf Hf Hf Hf O O O O O O O O Hf Hf Hf Hf O O O Ti B B O O O B O O Ti B O B O O O O O O B O", "tags": "100111110011010010000000101011011001100100010100000110010011110011111001221221222221111112221121211121212221121212221122112211212111221212221111111111111111111111111", "positions_angstrom": [[5.58, 5.252, 10.025], [6.033, 1.217, 6.453], [3.886, 8.082, 8.769], [3.56, 4.379, 11.87], [1.253, 1.221, 12.095], [0.502, 6.665, 11.942], [10.266, 0.425, 9.924], [7.063, 4.69, 10.298], [4.447, 2.524, 8.18], [1.002, 2.716, 5.416], [3.24, 2.953, 12.588], [7.19, 1.895, 10.765], [8.086, 0.843, 8.139], [1.355, 7.931, 9.81], [3.244, 1.565, 8.709], [6.092, 9.52, 7.985], [2.296, 4.932, 11.034], [9.304, 9.105, 8.188], [6.905, 5.936, 6.182], [1.547, 9.244, 6.02], [5.449, 5.414, 8.432], [9.769, 4.477, 8.649], [0.288, 3.91, 7.549], [2.596, 6.413, 6.143], [6.479, 0.063, 12.522], [10.462, 9.365, 5.741], [7.944, 9.925, 10.357], [6.982, 0.121, 7.155], [4.054, 5.638, 12.82], [4.658, 4.11, 10.713], [2.14, 1.703, 6.031], [0.13, 4.068, 12.127], [4.304, 7.096, 12.085], [4.805, 9.402, 8.956], [7.857, 9.764, 6.087], [9.02, 3.293, 9.479], [2.867, 7.808, 11.832], [8.753, 5.523, 7.959], [1.642, 5.239, 5.545], [2.82, 1.552, 11.838], [5.622, 3.816, 6.28], [9.032, 7.354, 6.124], [8.516, 5.862, 6.395], [7.671, 0.527, 11.531], [4.952, 2.414, 6.629], [0.052, 0.282, 11.55], [9.152, 8.893, 6.553], [4.192, 6.049, 6.124], [2.104, 0.169, 5.479], [2.278, 7.878, 5.438], [9.487, 4.816, 5.534], [2.896, 1.844, 10.242], [0.539, 9.274, 11.91], [5.515, 5.344, 6.796], [2.284, 7.912, 8.52], [5.194, 9.567, 10.497], [2.138, 6.531, 7.698], [2.01, 1.713, 7.667], [8.943, 10.353, 9.142], [1.316, 7.957, 11.42], [0.736, 5.235, 11.211], [7.892, 3.352, 10.65], [3.814, 0.082, 8.547], [1.738, 9.137, 7.624], [0.08, 5.317, 9.755], [9.131, 0.67, 12.27], [5.202, 6.656, 10.775], [3.804, 0.338, 12.311], [5.082, 9.839, 12.085], [0.465, 4.179, 5.959], [3.65, 2.209, 5.682], [5.05, 8.364, 12.808], [7.301, 10.093, 23.517], [2.053, 3.082, 23.535], [7.584, 8.462, 19.468], [2.053, 10.086, 23.522], [4.496, 6.579, 23.584], [2.149, 8.521, 19.387], [5.925, 3.082, 22.043], [9.74, 3.086, 23.581], [7.3, 3.089, 23.511], [0.68, 10.087, 22.051], [9.742, 6.589, 23.574], [8.681, 10.072, 19.493], [3.949, 7.147, 16.357], [6.205, 10.066, 19.914], [2.853, 10.289, 18.307], [4.998, 3.391, 18.294], [7.615, 4.962, 19.461], [2.052, 6.589, 23.533], [4.496, 3.076, 23.578], [0.682, 3.088, 22.06], [2.229, 4.632, 19.487], [6.295, 4.926, 17.903], [10.065, 4.836, 21.765], [1.649, 10.263, 16.608], [2.089, 8.334, 21.571], [1.024, 10.131, 20.029], [4.925, 1.395, 15.278], [1.154, 1.688, 17.722], [7.337, 8.336, 21.566], [10.272, 6.754, 17.991], [10.064, 8.338, 21.759], [1.284, 4.337, 17.758], [2.092, 4.839, 21.578], [8.595, 8.337, 23.148], [3.345, 1.329, 23.156], [7.49, 1.158, 19.418], [3.855, 5.141, 18.543], [7.339, 4.844, 21.562], [2.098, 1.278, 19.454], [4.496, 10.079, 23.581], [1.168, 6.532, 19.662], [9.742, 10.087, 23.574], [8.592, 1.337, 23.145], [7.336, 1.337, 21.559], [8.886, 1.373, 17.616], [6.247, 6.594, 19.899], [10.064, 1.34, 21.761], [4.809, 1.33, 21.76], [2.457, 1.485, 15.473], [3.396, 2.841, 19.465], [4.814, 4.833, 21.768], [3.344, 8.329, 23.157], [6.102, 3.172, 19.953], [4.995, 6.75, 17.994], [8.592, 4.836, 23.148], [10.037, 2.985, 18.211], [5.926, 10.082, 22.048], [0.829, 3.04, 19.93], [7.341, 3.289, 15.629], [1.984, 6.998, 15.004], [2.089, 1.341, 21.571], [4.812, 8.33, 21.766], [8.829, 6.7, 19.544], [7.302, 6.588, 23.527], [8.568, 3.019, 19.583], [0.683, 6.587, 22.056], [5.931, 6.583, 22.054], [3.348, 4.83, 23.161], [8.713, 4.778, 15.72], [8.872, 8.072, 17.386], [3.923, 7.846, 19.162], [0.061, 6.056, 16.038], [1.581, 3.236, 16.161], [9.416, 4.164, 12.756], [7.725, 7.53, 16.844], [1.079, 8.34, 17.692], [2.808, 9.104, 15.542], [9.272, 4.862, 13.884], [3.769, 1.924, 15.738], [7.703, 6.522, 15.956], [8.351, 3.564, 12.184], [6.649, 1.677, 15.952], [2.959, 7.75, 15.646], [6.188, 1.725, 17.754], [1.265, 5.913, 15.348], [10.233, 10.474, 16.145], [10.24, 3.203, 16.074], [3.739, 3.01, 16.606], [9.113, 4.855, 17.862], [7.908, 0.378, 15.734], [1.749, 4.644, 15.067], [9.063, 0.534, 16.485], [6.614, 7.993, 17.561]]}, "structure_after_r2SCAN": {"cell_angstrom": [10.5, 10.5, 29.0], "elements": "Si O O Si O O O O O O O O O O Si O O O O Si O Si O Si O O O Si O O Si O Si Si O O O O O Si O O Si Si Si Si Si O O O O O O Si Si O O O Si Si Si Si O O O O O O Si Si O O O O Hf O O Hf Hf O O Hf O O O O O Hf Hf O O Hf Hf O O Hf O O O O O Hf O O O Hf Hf Hf O O Hf O O O Hf O O O O O O O O Hf O Hf Hf Hf Hf O O O O O O O O Hf Hf Hf Hf O O O Ti B B O O O B O O Ti B O B O O O O O O B O", "tags": "100111110011010010000000101011011001100100010100000110010011110011111001221221222221111112221121211121212221121212221122112211212111221212221111111111111111111111111", "positions_angstrom": [[5.586, 5.266, 10.025], [6.033, 1.217, 6.453], [3.886, 8.082, 8.769], [3.562, 4.391, 11.865], [1.285, 1.228, 12.106], [0.501, 6.682, 11.964], [10.286, 0.435, 9.923], [7.064, 4.72, 10.333], [4.447, 2.524, 8.18], [1.002, 2.716, 5.416], [3.276, 2.958, 12.58], [7.233, 1.95, 10.849], [8.086, 0.843, 8.139], [1.35, 7.911, 9.808], [3.244, 1.565, 8.709], [6.092, 9.52, 7.985], [2.274, 4.924, 11.056], [9.304, 9.105, 8.188], [6.905, 5.936, 6.182], [1.547, 9.244, 6.02], [5.449, 5.414, 8.432], [9.769, 4.477, 8.649], [0.288, 3.91, 7.549], [2.596, 6.413, 6.143], [6.515, 0.054, 12.527], [10.462, 9.365, 5.741], [7.964, 9.96, 10.365], [6.982, 0.121, 7.155], [4.056, 5.653, 12.813], [4.646, 4.134, 10.697], [2.14, 1.703, 6.031], [0.234, 4.126, 12.367], [4.314, 7.109, 12.076], [4.805, 9.402, 8.956], [7.857, 9.764, 6.087], [8.993, 3.288, 9.456], [2.875, 7.819, 11.827], [8.753, 5.523, 7.959], [1.642, 5.239, 5.545], [2.853, 1.562, 11.838], [5.622, 3.816, 6.28], [9.032, 7.354, 6.124], [8.516, 5.862, 6.395], [7.704, 0.552, 11.548], [4.952, 2.414, 6.629], [0.085, 0.292, 11.545], [9.152, 8.893, 6.553], [4.192, 6.049, 6.124], [2.104, 0.169, 5.479], [2.278, 7.878, 5.438], [9.487, 4.816, 5.534], [2.902, 1.839, 10.243], [0.568, 9.285, 11.899], [5.515, 5.344, 6.796], [2.284, 7.912, 8.52], [5.207, 9.575, 10.496], [2.138, 6.531, 7.698], [2.01, 1.713, 7.667], [8.957, 10.364, 9.138], [1.323, 7.953, 11.414], [0.716, 5.22, 11.293], [7.929, 3.409, 10.683], [3.814, 0.082, 8.547], [1.738, 9.137, 7.624], [0.03, 5.248, 9.846], [9.172, 0.688, 12.281], [5.213, 6.673, 10.772], [3.842, 0.354, 12.321], [5.114, 9.844, 12.084], [0.465, 4.179, 5.959], [3.65, 2.209, 5.682], [5.064, 8.371, 12.805], [7.606, 9.196, 24.123], [2.358, 2.184, 24.14], [7.892, 7.56, 20.069], [2.358, 9.189, 24.128], [4.801, 5.681, 24.189], [2.429, 7.617, 19.99], [6.23, 2.185, 22.649], [10.045, 2.188, 24.186], [7.605, 2.192, 24.116], [0.985, 9.19, 22.656], [10.047, 5.692, 24.18], [8.974, 9.179, 20.077], [4.266, 6.264, 16.971], [6.503, 9.174, 20.506], [3.13, 9.392, 18.905], [5.283, 2.495, 18.916], [7.914, 4.063, 20.052], [2.358, 5.692, 24.139], [4.801, 2.179, 24.184], [0.987, 2.191, 22.665], [2.508, 3.73, 20.087], [6.578, 4.019, 18.517], [10.37, 3.939, 22.371], [1.924, 9.335, 17.214], [2.394, 7.437, 22.177], [1.319, 9.239, 20.632], [5.224, 0.513, 15.863], [1.441, 0.791, 18.314], [7.642, 7.439, 22.172], [10.571, 5.823, 18.564], [10.369, 7.441, 22.365], [1.561, 3.444, 18.36], [2.397, 3.942, 22.184], [8.9, 7.44, 23.754], [3.65, 0.432, 23.762], [7.774, 0.263, 20.012], [4.136, 4.246, 19.156], [7.644, 3.947, 22.167], [2.39, 0.387, 20.051], [4.801, 9.182, 24.187], [1.453, 5.628, 20.257], [10.047, 9.19, 24.179], [8.897, 0.44, 23.75], [7.641, 0.44, 22.165], [9.17, 0.476, 18.197], [6.542, 5.703, 20.506], [10.369, 0.443, 22.366], [5.114, 0.433, 22.365], [2.756, 0.586, 16.072], [3.683, 1.948, 20.086], [5.119, 3.936, 22.374], [3.65, 7.431, 23.762], [6.397, 2.269, 20.56], [5.283, 5.852, 18.613], [8.897, 3.939, 23.754], [10.316, 2.088, 18.796], [6.232, 9.185, 22.654], [1.108, 2.139, 20.525], [7.651, 2.381, 16.236], [2.312, 6.077, 15.616], [2.394, 0.444, 22.177], [5.118, 7.433, 22.371], [9.135, 5.793, 20.141], [7.607, 5.691, 24.133], [8.86, 2.121, 20.178], [0.988, 5.69, 22.662], [6.236, 5.686, 22.659], [3.653, 3.933, 23.767], [9.035, 3.862, 16.211], [9.187, 7.154, 17.979], [4.208, 6.958, 19.772], [0.367, 5.131, 16.591], [1.876, 2.311, 16.754], [9.522, 3.924, 12.973], [8.042, 6.598, 17.443], [1.371, 7.431, 18.284], [3.102, 8.204, 16.146], [9.397, 3.971, 14.324], [4.07, 1.015, 16.35], [8.034, 5.59, 16.554], [8.442, 3.695, 12.187], [6.946, 0.779, 16.558], [3.272, 6.851, 16.247], [6.474, 0.838, 18.358], [1.59, 4.992, 15.938], [10.517, 9.573, 16.73], [10.538, 2.31, 16.647], [4.036, 2.078, 17.243], [9.395, 3.945, 18.435], [8.18, -0.551, 16.34], [2.078, 3.722, 15.67], [9.34, -0.377, 17.075], [6.93, 7.052, 18.167]]}, "run_times": ["melt and quench of 2 cells with the learned potential PET-MAD, 64 runs (165 atoms): 2,406 to 5,073 s each on 4 vCPUs (AMD EPYC, Intel Xeon).", "r²SCAN relaxation, 128 runs (165 atoms): 118 to 1,093 s each on 16 vCPUs (AMD EPYC, Intel Xeon).", "HSE06 single point, 4 runs (165 atoms): 463 to 652 s each on 16 vCPUs (AMD EPYC, Intel Xeon)."]}